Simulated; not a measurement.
{"formula": "Si3N4", "space_group": "Fd-3m", "property": "relaxed structure and ground state", "method": {"name": "B3LYP", "program": "dft", "in_general": "The crystal is relaxed with density functional theory in a plane-wave PAW code, using B3LYP, a hybrid functional that was fitted to molecules, with a fifth of exact exchange, with spin. DFT starts from a learned potential's guess (PET-MAD or PET-OMat) where that lies near the starting structure, and from the starting structure too where the guess goes far. A few collinear magnetic orders are tried wherever a moment survives, and the relaxation keeps the starting symmetry unless such an order lowers it. All this is at 0 K, for perfectly ordered crystals, without zero-point energy, spin–orbit coupling, a Hubbard U or long-range dispersion forces. Here r²SCAN relaxes each crystal first and searches its magnetic orders. B3LYP then relaxes it again on a coarser k-mesh, and its energy is corrected to the usual mesh by the change that r²SCAN shows between the two. In HSE06, where we tested it, that leaves an error of about 2 meV per atom in an insulator, and up to 20 in a metal. Where both functionals give a crystal no moments and a gap of over 0.15 eV, and r²SCAN shows that the coarser mesh displaces its structure, that is corrected in the same way."}, "structure": {"origin_choice": 2, "cell": {"a": 7.758}, "sites": [["Si", "8a", 0.125, 0.125, 0.125], ["Si", "16d", 0.5, 0.5, 0.5], ["N", "32e", 0.2575, 0.2575, 0.2575]], "relaxed_in": "B3LYP", "starting_structure": "a calculated one from the Open Quantum Materials Database", "before_relaxation": {"space_group": "Fd-3m", "origin_choice": 2, "cell": {"a": 7.747}, "sites": [["Si", "8a", 0.125, 0.125, 0.125], ["Si", "16d", 0.5, 0.5, 0.5], ["N", "32e", 0.2574, 0.2574, 0.2574]]}}, "values": {"volume_Å3_per_atom": 8.34, "density_g_per_cm3": 3.99, "formation_energy_eV_per_atom": -0.866, "band_gap_eV": 5.27, "least_direct_gap_eV": 5.31, "magnetic_order": "none"}, "notes_on_the_results": {"notes": ["Relaxed Si₃N₄: space group Fd-3m, 14 atoms in the primitive cell, 8.34 Å³ per atom, 3.99 g/cm³", "Neighbours: Si1 has 4 N at 1.78 Å [SiN₄ tetrahedron]. Si2 has 6 N at 1.88 Å [SiN₆ octahedron, angles 86 to 94°]. N has 4 Si (1 at 1.78 and 3 at 1.88 Å). The shortest Si–Si distance is 2.74 Å.", "Formation energy: −0.866 eV per atom, from Si (space group Fd-3m) and N₂ molecules.", "Magnetism: no moments.", "r²SCAN had relaxed the crystal to 8.25 Å³ per atom.", "Band gap (B3LYP): 5.27 eV, indirect, from a point near k = (0.29, 0.29, 0) to Γ. The least direct gap is 5.31 eV, at Γ. On this structure r²SCAN's gap is 3.98 eV, and its least direct gap is 4.01 eV. Here k is in the reciprocal axes of the conventional cell."]}, "run_times": {"this_calculation": ["r²SCAN single point, 4 runs (14 atoms): from 3 s to 7 s (both of those: 7×7×7 k-mesh) on 4 vCPUs, summing to 17 s.", "r²SCAN relaxation (14 atoms, 5×5×5 k-mesh, 5 steps): 4 s on 4 vCPUs (Intel Xeon 6975P-C).", "B3LYP relaxation (14 atoms, 3×3×3 k-mesh, 5 steps): 14 s on 16 vCPUs (AMD EPYC).", "r²SCAN single point with band energies, 2 runs (14 atoms, 5×5×5 k-mesh): 5 s (bands at 33 k-points) and 5 s (bands at 11 k-points) on 4 vCPUs (AMD EPYC).", "B3LYP single point with band energies (14 atoms, 4×4×4 k-mesh, bands at 1 k-point): 8 s on 16 vCPUs (AMD EPYC).", "Together these used 7.9 vCPU-minutes."]}}